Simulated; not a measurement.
{"formula": "CeBiFe2O6", "space_group": "Pc", "property": "a calculation that gave no result", "of": {"calculation": "magnetocrystalline anisotropy", "settings": {"functional": "r2SCAN", "self-consistent": false}}, "method": {"name": "magnetocrystalline anisotropy, for the crystal as relaxed in r²SCAN+U (U = 1 eV on Ce and 2.5 eV on Fe)", "program": "dft"}, "notes": ["The remaining notes are on the crystal's structure and ground state.", "In our tests on oxides, the gap in r²SCAN with a U missed measured ones by 0.5 eV on average, and was about as often too wide as too narrow.", "With spin–orbit coupling a gap in r²SCAN+U is usually too narrow, so it needn't be nearer the real one than the gap without.", "r²SCAN+U can choose the wrong magnetic order, or give one to a crystal that really has none."], "caution": "The crystal's structure or ground state is in some doubt; see the notes after the results.", "structure": {"cell": {"a": 5.468, "b": 5.642, "c": 9.557, "beta": 124.72}, "sites": [["Ce", "2a", 0, 0.2061, 0], ["Bi", "2a", 0.4951, 0.303, 0.485], ["Fe", "2a", 0.2615, 0.2472, 0.7515], ["Fe", "2a", 0.7628, 0.2485, 0.2515], ["O", "2a", 0.051, 0.4405, 0.2266], ["O", "2a", 0.1063, 0.2252, 0.5044], ["O", "2a", 0.4389, 0.2764, 0.0048], ["O", "2a", 0.5153, 0.0442, 0.2994], ["O", "2a", 0.6088, 0.4596, 0.8011], ["O", "2a", 0.9295, 0.0461, 0.7114]], "relaxed_in": "r²SCAN+U (U = 1 eV on Ce and 2.5 eV on Fe)", "starting_structure": "a calculated one from the Alexandria database"}, "ground_state": {"method": "r²SCAN+U", "program": "dft", "energy_above_hull_meV_per_atom": 40, "magnetic_order": "ferrimagnetic"}, "notes_on_the_results": {"notes": ["The anisotropy is not settled, since the spins' response to spin–orbit coupling comes out unstable. An unstable response may be the method's fault, or the calculated collinear order may be no minimum.", "The remaining notes are on the crystal's structure and ground state.", "The crystal's relaxation moved far from the starting structure.", "The crystal's relaxation began in space group P2_1/c with 20 atoms in the primitive cell, and didn't keep that symmetry."]}, "run_times": {"this_calculation": ["r²SCAN single point with force-theorem magnetic anisotropy, stopped by an error, 3 runs (20 atoms, 75 k-points, spin-polarised): 99 s to 3.1 min each on 16 vCPUs, summing to 7.4 min."]}}